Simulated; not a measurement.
{"formula": "Nd2Ti2O7", "space_group": "P2_1", "property": "relaxed structure and formation energy", "method": {"name": "r²SCAN", "program": "our DFT code", "known_error": "On compounds of trivalent lanthanides with 4f in the core in our tests, it missed measured volumes by 1.5% and five formation enthalpies by 0.1 eV per atom on average. Its competing phases and elements may have used any of our builds. Put on one zero, their energies agreed within 0.13 meV per atom in nine of ten, but about one magnetic run in fifty ended in another state."}, "notes": ["A learned potential took the relaxation's first steps, and DFT finished it. No distortion of lower symmetry was looked for, except any that an order of spins or orbitals brings, so the crystal may be unstable against one.", "The hull is built from a list of measured and predicted phases of these elements, in the same method. Most of those were relaxed by a learned potential and then loosely by DFT, which in a few left the potential's cell as it was.", "A label such as Nd1 counts that element's sites, in the structure's order.", "The formation energy is relative to double hcp Nd, ω-Ti (lower in r²SCAN than its usual form) and O₂ molecules.", "Nd is calculated as trivalent, with its 4f electrons held in the core, so their moment and levels are left out. Its PAW file is pslibrary's, regenerated with an added f projector that was set by agreement with VASP.", "Holding 4f in the core leaves false steps in formation energy from one lanthanide to the next. In our tests against measurement, and relative to La₂O₃, the sesquioxides in plain r²SCAN are bound too weakly by 0.4 eV for each Pr, 0.25 for Nd and 0.1 for Sm, and too strongly by up to 0.1 for Tb to Er and 0.2 for Tm. Gd's and Lu's, with 4f in the valence, are 0.15 and 0.2 too weak on that scale. The steps are smaller in alloys. The energy above the hull mostly cancels these steps. A frozen 4f shell overstates the lanthanides' contraction. In our r²SCAN tests against measured cells, insulators' volumes were typically 2% too large with Pr or Nd and 1 to 2% too small with Dy to Tm, against 0.5% too large with Y, La or Lu.", "The gap in r²SCAN is usually too narrow, but the 4f levels that are left out, above all Pr's and Tb's, can really lie inside a wide gap, and make the real one narrower still."], "structure": {"cell": {"a": 7.671, "b": 5.488, "c": 13.108, "beta": 98.49}, "sites": [["Nd", "2a", 0.1453, 0, 0.0718], ["Nd", "2a", 0.2293, 0.5975, 0.4106], ["Nd", "2a", 0.2815, 0.1091, 0.6211], ["Nd", "2a", 0.3509, 0.5688, 0.8826], ["Ti", "2a", 0.0315, 0.5936, 0.6197], ["Ti", "2a", 0.0728, 0.0679, 0.8204], ["Ti", "2a", 0.4144, 0.5601, 0.1743], ["Ti", "2a", 0.4719, 0.0953, 0.3777], ["O", "2a", 0.0224, 0.9109, 0.6831], ["O", "2a", 0.0431, 0.3355, 0.5196], ["O", "2a", 0.0781, 0.8008, 0.9058], ["O", "2a", 0.1164, 0.3984, 0.7276], ["O", "2a", 0.1301, 0.2849, 0.9286], ["O", "2a", 0.174, 0.6607, 0.195], ["O", "2a", 0.2228, 0.0422, 0.3908], ["O", "2a", 0.2729, 0.6843, 0.5921], ["O", "2a", 0.3272, 0.0033, 0.8062], ["O", "2a", 0.3734, 0.2776, 0.1116], ["O", "2a", 0.4094, 0.7684, 0.0587], ["O", "2a", 0.4326, 0.4148, 0.3186], ["O", "2a", 0.4673, 0.3363, 0.5214], ["O", "2a", 0.4972, 0.4025, 0.7305]], "relaxed_in": "r²SCAN", "before_relaxation": {"source": "a measured one from the Crystallography Open Database", "space_group": "P2_1", "cell": {"a": 7.675, "b": 5.464, "c": 13.002, "beta": 98.52}, "sites": [["Nd", "2a", 0.1452, 0, 0.075], ["Nd", "2a", 0.2282, 0.5898, 0.4069], ["Nd", "2a", 0.2805, 0.0981, 0.6186], ["Nd", "2a", 0.3513, 0.5608, 0.887], ["Ti", "2a", 0.0334, 0.5855, 0.6184], ["Ti", "2a", 0.0757, 0.0625, 0.8209], ["Ti", "2a", 0.4148, 0.5558, 0.1749], ["Ti", "2a", 0.4702, 0.0869, 0.3793], ["O", "2a", 0.0253, 0.9017, 0.6845], ["O", "2a", 0.0409, 0.3184, 0.5204], ["O", "2a", 0.0774, 0.7931, 0.906], ["O", "2a", 0.1133, 0.3896, 0.7285], ["O", "2a", 0.1269, 0.2816, 0.9298], ["O", "2a", 0.1746, 0.6526, 0.1954], ["O", "2a", 0.2248, 0.0368, 0.3923], ["O", "2a", 0.2725, 0.6719, 0.5911], ["O", "2a", 0.326, 0.0028, 0.8067], ["O", "2a", 0.3756, 0.2769, 0.1078], ["O", "2a", 0.4073, 0.7676, 0.0586], ["O", "2a", 0.4338, 0.4062, 0.3188], ["O", "2a", 0.4694, 0.3203, 0.519], ["O", "2a", 0.4999, 0.3955, 0.7305]]}}, "values": {"formation_energy_eV_per_atom": -3.596, "energy_above_hull_meV_per_atom": 0, "band_gap_eV": 3.38, "gap_is_direct": true, "least_direct_gap_eV": 3.38, "density_g_per_cm3": 6.04, "volume_Å3_per_atom": 12.4, "magnetic_order_without_4f_moments": "none", "dimensions_of_bonding": 3, "is_polar": true, "nearest_neighbours_Å": {"Ti–O": 1.76, "Nd–O": 2.32}, "neighbours": {"Nd1": "7 O at 2.32 to 2.45 Å", "Nd2": "9 O at 2.33 to 2.82 Å [1 more O at 3.06 Å]", "Nd3": "9 O (8 at 2.36 to 2.59 and 1 at 3.01 Å) [3 more O at 3.18 to 3.24 Å]", "Nd4": "8 O at 2.40 to 2.68 Å [1 more O at 3.26 Å]", "Ti1, Ti3 and Ti4": "6 O (5 at 1.76 to 2.04 and 1 at 2.26 to 2.31 Å) [TiO₆ octahedron, uneven bonds, angles 78 to 104°]", "Ti2": "6 O at 1.84 to 2.24 Å [TiO₆ octahedron, uneven bonds, angles 82 to 102°]", "O1, O8, O9 and O12": "2 Ti at 1.92 to 2.04 Å (136 to 157° apart) and 2 Nd at 2.33 to 2.58 Å", "O2 and O13": "2 Ti (1 at 1.94 to 1.95 and 1 at 2.26 to 2.31 Å) and 3 Nd at 2.42 to 2.73 Å", "O3, O5 and O11": "1 Ti at 1.84 to 1.89 Å and 3 Nd at 2.42 to 2.53 Å", "O4 and O14": "2 Ti (1 at 1.81 to 1.82 and 1 at 2.24 to 2.30 Å) (147° apart) and 2 Nd at 2.57 to 2.68 Å", "O6": "2 Ti at 1.94 and 1.98 Å (146° apart) and 2 Nd at 2.45 and 2.82 Å", "O7": "2 Ti at 1.96 and 1.97 Å (161° apart) and 3 Nd (1 at 2.45, 1 at 3.01 and 1 at 3.06 Å)", "O10": "1 Ti at 1.76 Å and 2 Nd at 2.32 and 2.40 Å"}, "shortest_distances_of_other_pairs_Å": {"Nd–Ti": 3.27, "Ti–Ti": 3.67, "Nd–Nd": 3.83}, "lowest_mixture_of_other_formulas": [{"formula": "Nd2Ti4O11", "space_group": "C2/c", "share_of_atoms": 0.515, "formation_energy_eV_per_atom": -3.508, "structure_is_from": "the Materials Project"}, {"formula": "Nd2TiO5", "space_group": "Pnma", "share_of_atoms": 0.485, "formation_energy_eV_per_atom": -3.627, "structure_is_from": "the Materials Project"}], "energy_above_that_mixture_meV_per_atom": -30}, "measured": ["Measured at 293 K: a = 7.675 Å, b = 5.464 Å, c = 13.002 Å and β = 98.52° (Ishizawa et al., Acta Crystallographica E, 2013; COD 2237725). The relaxed volume is 1.2% larger. In the measured cell, the relaxed fractional coordinates put every atom within 0.07 Å of its measured place.", "The measured spontaneous polarisation is 9 μC/cm², along b, at room temperature (quoted by Carlier et al., RSC Advances, 2018). In this crystal's measurements, a, b and c should be those of about 7.67, 5.46 and 13.00 Å. They haven't been renamed to suit the calculated cell, which may name its axes otherwise, as may the papers.", "Measured on Nd2Ti2O7 (P21/m): density 5850 kg/m³.", "Measured on Nd2Ti2O7 (P21/m): density 5850 kg/m³, or 5.85 g/cm³.", "Measured: volume 12.25 Å³/atom (diffraction)."], "notes_on_the_results": {"notes": ["Through its 7 to 9 O, each Nd shares faces with 0 to 2 Ti, edges with 4 to 5 Nd and 3 to 6 Ti, and corners with 1 to 5 Nd and 0 to 3 Ti. Through their 6 O, Ti1 and Ti4 each share a face with 1 Nd, edges with 5 Nd, and corners with 1 Nd and 6 Ti (Ti–O–Ti 136 to 161°). Through its 6 O, Ti2 shares a face with 1 Nd, edges with 5 Nd, and corners with 1 Nd and 4 Ti (Ti–O–Ti 140 to 157°). Through its 6 O, Ti3 shares a face with 1 Nd, edges with 4 Nd, and corners with 2 Nd and 4 Ti (Ti–O–Ti 136 to 157°).", "Another structure of this formula, one built by analogy with a form of La₂Ti₂O₇, in space group Cmc2_1, lies 24 meV per atom above the crystal.", "The relaxed crystal is itself among the listed phases, one from the Materials Project, and the Materials Project or the COD lists a sample in its space group.", "No moments survive from a start with parallel spins.", "The band gap is direct, at Γ."]}, "run_times": {"relaxation_and_ground_state": ["The learned potential PET-OMat, first guess at the structure, which DFT may not use (44 atoms): 14 s on 4 vCPUs (AMD EPYC).", "Our DFT code, r²SCAN single point, 2 runs (44 atoms): 29 s (18 k-points, spin-polarised) and 97 s (80 k-points) on 16 vCPUs (Intel Xeon).", "Our DFT code, r²SCAN relaxation (44 atoms, 18 k-points, 8 steps): 20 s on 16 vCPUs (AMD EPYC).", "Our DFT code, r²SCAN single point with band energies, 2 runs (44 atoms, 18 k-points): 13 s (bands at 6 k-points) and 79 s (bands at 71 k-points) on 16 vCPUs (AMD EPYC).", "Together these used 64 vCPU-minutes."]}}